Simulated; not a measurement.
{"property": "how strain changes a hop's barrier", "host": "bixbyite Y2O3", "formula": "Y2O3", "defect": "an interstitial In", "symbol": "In_i", "method": "Plane-wave PAW DFT, in a supercell of 160 sites with one k-point away from Γ, Gaussian smearing of 0.01 eV and no symmetry, at 0 K and without vibrations, dispersion or spin–orbit coupling. The starts are the lowest form and the highest saddle of the lowest path for long-range travel that a search with elastic bands had found in r²SCAN, without strain and with an older build. r²SCAN relaxed the atoms to 0.005 eV/Å without strain, and to 0.01 at each strain of the series. The saddle, to twice those forces, came from a minimum-mode search that tested its curvature and order once but not its ends, and was mostly followed by relaxations across that mode and our own Newton steps along it. HSE06 and PBEsol each moved the atoms again, without strain. Each method has its own lattice and elastic constants, and its cutoff's middle is 570 eV in r²SCAN, 510 eV in HSE06 and 510 eV in PBEsol. Each relaxed cell was searched for lower electronic states. A strained one starts from the unstrained structure and magnetic order, so another form may come lower under strain. Dipoles come from the stress less the perfect supercell's, averaged over the defect's own symmetry. Charged formation energies have Kumagai and Oba's correction, with r²SCAN's static permittivity and its slope in the strain. Their dipoles take the band edge's own slope, in place of the program's estimated offset. A barrier is a plain difference of energies.", "known_error": "This kind missed its check against measurements. The main methods missed five measured migration volumes, all small, by 93% of their mean size on average. Only one was in a host with a gap, germanium, where r²SCAN has the right sign but over twice the size. No saddle's anisotropy was checked. A migration volume can depend on the supercell's size, mostly in oxides and Ge. In r²SCAN a larger supercell changed 13 of 77 migration volumes by over 10% and 0.5 Å³, with a median of 19% among those. Ten of them were among the 32 in oxides, and two among the five in Ge.", "definitions": "Strain and stress are positive in tension. The conventional cell's a lies along x and its b in the plane of x and y, and tensors are listed as xx, yy, zz, yz, xz and xy. The elastic dipole is minus the formation energy's slope in the strain, with the atoms' chemical potentials fixed. The relaxation volume is that energy's slope in the pressure, where 1 Å³ is 6.24 meV/GPa. It's the crystal's change of volume at a fixed number of sites. An atom's listed neighbours are only its nearest, and may leave out bonds that are over about a tenth longer. A charged defect's values depend on where its electrons go, and have the Fermi level tied to the valence band's top unless they name the conduction band. Where a strain splits either edge, dipoles and slopes take its mean. The barrier is the saddle's energy over the lowest form's, which needn't lie beside it, and leaves out the defect's formation. The migration dipole is the saddle's less the mean over the lowest form's orientations, and a positive migration volume means that pressure raises the barrier. Under biaxial strain the crystal is a film on the named plane with a free face, and under uniaxial stress a bar along the named direction with free sides, both by linear elasticity. Slopes are for the printed orientation under each equivalent plane or direction. The series takes at each sign the one that lowers the energy most, as if the defect could turn, and does so for the form and the saddle separately, so it gives the easiest copy of this hop, which needn't be enough for long-range travel. The barrier's slopes hold only while a strain splits the lowest form's orientations by less than kT.", "notes": ["This charge needn't be the stable one at a given Fermi level.", "The series changes the barrier by more than the margin at which the search met another form. No such rival was strained, so at the larger strains this needn't be the barrier to travel."], "host_crystal": {"space_group": "Ia-3", "a_b_c_Å": {"r²SCAN": [10.609, 10.609, 10.609], "HSE06": [10.587, 10.587, 10.587], "PBEsol": [10.544, 10.544, 10.544]}, "volume_per_atom_Å3": {"r²SCAN": 14.93, "HSE06": 14.83, "PBEsol": 14.65}, "bulk_modulus_GPa": {"r²SCAN": 149, "HSE06": 149, "PBEsol": 149}, "elastic_constants_in_r²SCAN_GPa": {"C11": 223, "C12": 112, "C44": 75}, "band_gap_eV": {"r²SCAN": 4.67, "HSE06": 5.69, "PBEsol": 4.12}, "gap_under_pressure_meV_per_GPa": {"r²SCAN": 27.2, "HSE06": 28.9, "PBEsol": 25.6}}, "lowest_form": {"charge": 3, "net_spin_μB": 0, "structure_in_r²SCAN": {"point_group_within_0.1_Å": "3", "in_words": "One In lies between the sites, with 6 O at 2.17 to 2.27 Å and 4 Y at 2.82 to 2.83 Å. One Y has 3 O at 2.16 Å, 3 O at 2.46 Å and 1 In at 2.83 Å, and lies 0.58 Å from a site of Y, which in the perfect crystal has 6 neighbours at a mean 2.28 Å.", "nearest_atoms_Å": ["Y -0.82 -0.82 0.82", "In 0.82 0.82 -0.82", "O -2.04 0.58 1.92", "O 0.58 -1.92 2.04", "O -1.92 -2.04 -0.58", "O 0.85 0.91 1.35", "O -1.35 0.86 -0.91", "O 0.91 -1.35 -0.86", "O 0.90 3.07 -0.60", "O 0.60 0.90 -3.07", "O 3.07 0.60 -0.90", "Y 2.33 -0.65 -2.69", "Y -0.65 2.69 -2.33", "Y 2.69 2.33 0.65"]}, "Bader_charges_and_volumes_in_r²SCAN": "In +1.78 e and 11.4 Å³; Y +2.16 e and 12.9 Å³; the perfect host's O -1.47 e and 16.2 Å³; the perfect host's Y +2.21 e and 12.9 Å³", "elastic_dipole_eV": {"r²SCAN": [10.6, 10.6, 10.6, -0.7, -0.7, 0.7], "HSE06": [10.7, 10.7, 10.7, -0.8, -0.8, 0.8], "PBEsol": [11.0, 11.0, 11.0, -0.7, -0.7, 0.7]}, "relaxation_volume_Å3": {"r²SCAN": 11.4, "HSE06": 11.5, "PBEsol": 11.9}, "relaxation_volume_with_the_Fermi_level_at_the_conduction_band_Å3": {"r²SCAN": 24.5, "HSE06": 25.5, "PBEsol": 24.1}}, "saddle": {"charge": 3, "net_spin_μB": 0, "structure_in_r²SCAN": {"point_group_within_0.1_Å": "1", "in_words": "One In lies between the sites, with 4 O at 1.98 to 2.26 Å. One Y lies between the sites, with 4 O at 2.12 to 2.25 Å, 1 O at 2.55 Å and 1 In at 2.97 Å. A site of Y, which in the perfect crystal has 6 neighbours at a mean 2.28 Å, is empty, with 2 O at 1.94 to 1.99 Å and 4 O at 2.38 to 2.65 Å from its middle. The host's other largest moves are O by 0.52 Å, O by 0.37 Å, O by 0.36 Å and O by 0.36 Å.", "nearest_atoms_Å": ["Y -0.29 0.37 -1.27", "In 0.23 -0.32 1.57", "O 1.22 -1.29 -1.25", "O -1.22 -1.65 1.38", "O -1.15 1.21 0.64", "O 1.65 1.04 1.09", "O 1.33 1.54 -1.97", "O 1.07 -1.35 3.22", "O -1.63 -1.24 -1.75", "O -0.90 1.16 -3.62"]}, "Bader_charges_and_volumes_in_r²SCAN": "In +1.70 e and 13.3 Å³; Y +2.12 e and 13.3 Å³", "elastic_dipole_eV": {"r²SCAN": [19.7, 22.1, 7.0, -1.9, 4.0, 7.7], "HSE06": [19.9, 22.7, 7.2, -2.0, 4.8, 7.6], "PBEsol": [19.7, 22.0, 7.6, -2.1, 3.7, 7.2]}, "relaxation_volume_Å3": {"r²SCAN": 17.5, "HSE06": 17.8, "PBEsol": 17.7}, "relaxation_volume_with_the_Fermi_level_at_the_conduction_band_Å3": {"r²SCAN": 30.6, "HSE06": 31.8, "PBEsol": 30.0}}, "hop": {"largest_moves_between_its_ends": "In by (-1.3, 1.2, 1.4) Å", "barrier_eV": {"r²SCAN": 1.47, "HSE06": 1.44, "PBEsol": 1.39}, "migration_dipole_eV": {"r²SCAN": [9.1, 11.5, -3.6, -1.9, 4.0, 7.7], "HSE06": [9.2, 11.9, -3.6, -2.0, 4.8, 7.6], "PBEsol": [8.7, 11.0, -3.5, -2.1, 3.7, 7.2]}, "migration_volume_Å3": {"r²SCAN": 6.1, "HSE06": 6.3, "PBEsol": 5.8}, "slopes_of_the_barrier": {"meV_per_%_of_biaxial_strain": {"(0 0 1)": {"r²SCAN": -242, "HSE06": -246, "PBEsol": -232}, "(0 1 0)": {"r²SCAN": 61, "HSE06": 61, "PBEsol": 60}, "(1 0 0)": {"r²SCAN": 12, "HSE06": 7, "PBEsol": 14}}, "meV_per_%_of_strain_under_uniaxial_stress": {"[1 1 0]": {"r²SCAN": -189, "HSE06": -190, "PBEsol": -180}, "[1 -1 0]": {"r²SCAN": -6, "HSE06": -7, "PBEsol": -6}, "[1 0 -1]": {"r²SCAN": 73, "HSE06": 81, "PBEsol": 68}, "[1 0 1]": {"r²SCAN": -24, "HSE06": -32, "PBEsol": -20}, "[0 1 -1]": {"r²SCAN": -18, "HSE06": -21, "PBEsol": -19}, "[0 1 1]": {"r²SCAN": 28, "HSE06": 27, "PBEsol": 30}}}, "classical_rates_with_an_assumed_prefactor_of_1e13_per_s": {"at_400_°C": {"log10_of_hops_per_s": {"r²SCAN": 2.0, "HSE06": 2.2, "PBEsol": 2.6}, "factor_at_1_GPa_of_pressure": {"r²SCAN": 0.52, "HSE06": 0.51, "PBEsol": 0.54}, "range_of_the_methods_in_decades": 0.5}}}, "agreement_of_the_methods": "Each of the defect's volumes and slopes has 3 methods. Of the 13 that aren't close to zero, they agree on every sign, and their range is a median 6% of the largest size.", "series_in_r²SCAN": {"hydrostatic_pressure": {"volume_change_%": [-1.5, 0.0, 1.5], "pressure_GPa": [2.31, 0.0, -2.16], "lowest_form": {"mean_distance_from_In_to_its_6_nearest_O_Å": [2.21, 2.217, 2.224]}, "saddle": {"mean_distance_from_In_to_its_3_nearest_O_Å": [2.032, 2.039, 2.046]}, "barrier_eV": [1.551, 1.466, 1.38]}, "biaxial_strain_on_(0 0 1)_unless_another_is_named": {"strain_%": [-2.0, -1.0, 0.0, 1.0, 2.0], "stress_GPa": [-4.7, -2.29, 0.0, 2.16, 4.2], "volume_change_per_unit_strain": 0.99, "lowest_form": {"mean_distance_from_In_to_its_6_nearest_O_Å": [2.208, 2.213, 2.217, 2.222, 2.228]}, "saddle": {"plane": ["(0 1 0)", "(0 1 0)", null, "(0 0 1)", "(0 0 1)"], "mean_distance_from_In_to_its_3_nearest_O_Å": [2.038, 2.039, 2.039, 2.048, 2.057]}, "barrier_eV": [1.355, 1.408, 1.466, 1.221, 0.975]}, "uniaxial_stress_along_[1 1 0]_unless_another_is_named": {"strain_%": [-1.0, 0.0, 1.0], "stress_GPa": [-1.81, 0.0, 1.76], "volume_change_per_unit_strain": 0.4, "lowest_form": {"direction": ["[1 -1 0]", null, "[1 1 0]"], "mean_distance_from_In_to_its_6_nearest_O_Å": [2.216, 2.217, 2.219]}, "saddle": {"direction": ["[1 0 -1]", null, "[1 1 0]"], "mean_distance_from_In_to_its_3_nearest_O_Å": [2.041, 2.039, 2.045]}, "barrier_eV": [1.397, 1.466, 1.284]}}, "run_times": ["r²SCAN relaxation and search for lower states of the perfect supercell, in the DFT code (160 atoms): 117 s on 16 vCPUs (AMD EPYC).", "r²SCAN relaxation and search for lower states, in the DFT code (161 atoms): 240 s on 16 vCPUs (Intel Xeon).", "r²SCAN relaxations and searches for lower states under strain of the perfect supercell, in the DFT code, 6 runs (160 atoms): 215 to 550 s each on 16 vCPUs (AMD EPYC).", "r²SCAN relaxations and searches for lower states under strain, in the DFT code (161 atoms): 2,507 s on 16 vCPUs (AMD EPYC 9755).", "r²SCAN saddle search and search for lower states, in the DFT code (161 atoms): 460 s on 16 vCPUs (AMD EPYC).", "r²SCAN saddle searches and searches for lower states under strain, in the DFT code (161 atoms): 2,519 s on 16 vCPUs (Intel Xeon).", "HSE06 relaxation and search for lower states of the perfect supercell, in the DFT code (160 atoms): 39 s on one H200.", "HSE06 relaxation and search for lower states, in the DFT code (161 atoms): 38 s on one H100.", "HSE06 saddle search and search for lower states, in the DFT code (161 atoms): 56 s on one H100.", "PBEsol relaxation and search for lower states of the perfect supercell, in the DFT code (160 atoms): 136 s on 8 vCPUs (AMD EPYC).", "PBEsol relaxation and search for lower states, in the DFT code (161 atoms): 145 s on 8 vCPUs (AMD EPYC).", "PBEsol saddle search and search for lower states, in the DFT code (161 atoms): 162 s on 8 vCPUs (AMD EPYC)."]}